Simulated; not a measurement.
{"material": "amorphous Zr₃₂Cu₃₁Ta₁₉P₁₈", "nominal_atomic_percent": {"Cu": 31.0, "P": 18.0, "Ta": 19.0, "Zr": 32.0}, "how_its_cells_were_made": "The learned potential PET-MAD-S 1.6 cooled 6 melts of about 100 atoms (starting temperature 2300 to 2800 K) at 26 to 31 K/ps, with its pressure corrected to DFT's, to 45% of their starting temperature, and then to 300 K in a few ps. VASP, in r²SCAN at one k-point, without spin, then relaxed each glass's atoms and volume at 0 K. So fast a quench leaves more disorder than a real glass has, and the composition may really crystallise or unmix.", "cell": "Number 5 of 6. One cell's values scatter about the glass's.", "atoms_in_the_cell": {"Cu": 31, "P": 18, "Ta": 19, "Zr": 32}, "structure": {"method": "A learned potential's quench, relaxed in r²SCAN by VASP.", "cubic_cell_side_angstrom": 11.877, "positions_angstrom": {"Cu": [[7.56, 10.83, 0.48], [8.09, 8.79, 11.1], [3.99, 3.0, 1.76], [2.99, 9.39, 6.35], [2.11, 5.92, 4.24], [7.17, 1.88, 9.36], [8.55, 7.46, 1.25], [2.54, 5.42, 6.66], [4.59, 6.1, 10.28], [1.69, 8.66, 4.39], [9.7, 6.47, 6.22], [6.08, 3.99, 2.91], [7.98, 9.84, 7.41], [5.3, 6.11, 0.72], [4.1, 8.2, 11.13], [6.42, 5.21, 5.26], [5.66, 2.97, 7.23], [4.57, 1.25, 5.86], [11.22, 3.33, 4.52], [8.57, 1.19, 11.37], [2.79, 0.12, 7.16], [2.62, 2.04, 3.89], [0.8, 8.98, 9.45], [7.7, 5.14, 1.23], [3.27, 4.92, 0.24], [10.67, 0.05, 10.81], [1.5, 3.79, 5.22], [3.99, 5.25, 2.67], [6.78, 2.73, 4.98], [5.82, 3.86, 0.37], [0.57, 2.84, 9.16]], "P": [[11.63, 11.38, 4.88], [3.43, 0.06, 10.93], [6.14, 10.93, 8.39], [7.23, 0.31, 2.36], [0.39, 7.88, 1.53], [9.04, 7.1, 3.63], [10.42, 2.93, 2.49], [0.93, 4.37, 11.6], [8.16, 10.64, 5.37], [4.92, 8.38, 7.14], [0.29, 11.68, 0.66], [2.66, 10.08, 2.48], [10.95, 10.44, 9.14], [7.79, 6.66, 8.0], [5.54, 8.73, 3.5], [0.35, 6.6, 8.76], [9.76, 2.45, 6.43], [9.67, 7.04, 11.11]], "Ta": [[7.37, 6.09, 10.47], [0.74, 7.57, 6.5], [5.15, 3.65, 9.72], [5.2, 1.29, 3.35], [0.68, 10.27, 7.06], [8.2, 3.57, 10.94], [6.61, 6.57, 3.0], [8.02, 2.67, 1.88], [0.2, 1.11, 2.96], [5.11, 10.74, 2.1], [6.11, 8.44, 0.89], [0.11, 10.15, 2.69], [4.7, 0.96, 9.03], [5.53, 10.44, 10.87], [10.07, 11.58, 7.05], [9.97, 2.0, 8.96], [2.27, 4.9, 9.39], [2.86, 2.59, 10.88], [6.37, 8.4, 9.15]], "Zr": [[0.41, 1.52, 6.38], [5.5, 10.49, 5.59], [3.53, 10.16, 8.88], [7.42, 0.91, 6.9], [4.13, 7.19, 5.06], [11.49, 4.6, 7.01], [10.77, 9.36, 11.75], [1.36, 3.99, 2.34], [2.62, 0.68, 1.45], [9.73, 0.07, 1.55], [1.15, 0.27, 9.51], [11.27, 2.35, 0.03], [2.53, 11.45, 4.6], [9.9, 8.08, 8.63], [8.4, 11.1, 9.69], [2.92, 2.83, 7.67], [10.46, 5.35, 1.14], [5.31, 5.74, 7.64], [3.27, 7.62, 2.05], [2.14, 9.79, 11.84], [10.37, 9.06, 5.27], [4.2, 3.87, 4.9], [9.25, 0.97, 4.29], [8.05, 9.62, 2.99], [1.35, 6.89, 11.27], [8.79, 4.49, 4.24], [2.93, 7.44, 8.53], [5.76, 1.25, 0.12], [8.1, 4.14, 7.86], [11.58, 6.6, 3.81], [10.65, 4.88, 9.94], [7.26, 7.87, 5.67]]}}, "density": {"method": "The volume that VASP's r²SCAN gave after the learned potential's quench.", "known_error": "Against 31 measured amorphous metals it was 3% high on average, and its root-mean-square error in a change was 9%.", "g_per_cm3": 8.81}, "resistivity": {"method": "Calculated by the Kubo–Greenwood formula, in r²SCAN without spin, by our plane-wave PAW DFT code, at 500 eV on a shifted 3×3×3 mesh. The formula's delta function is broadened to a half-width of 0.1 eV at 1/e of its height. The conductivity is averaged over the axes. The structure is VASP's relaxed one, with no thermal motion, so the temperature enters only by the Fermi function. Spin–orbit coupling, localisation beyond the cell, and a real sample's impurities, voids and surfaces are left out.", "known_error": "It narrowly missed our bar on 93 measured amorphous metals with under 40% of Mn, Fe and Co. It was about 10% low on average, and the root-mean-square error of the logarithm was 26% (32% among films), against 53% for one constant. By a split made afterwards, the 71 that are based on transition metals give 21% against 28%, with 83% of clearly different pairs in the right order, where our bar is 85%. All ten that measure over 300 µΩ cm came out at 0.4 to 0.7 of that. Only one of the 93 held nitrogen, and none was a boride or phosphide of an early transition metal.", "cautions": ["Some of these results are doubtful; see the notes after them."], "at_300_k_microohm_cm": 198.0, "at_other_broadenings_microohm_cm": {"0.05 eV": 221.0, "0.2 eV": 191.0, "0.4 eV": 185.0}, "notes_on_the_results": {"cautions": ["In this cell, the program found no broadening at which the conductivity is level at 300 K.", "Among the checked alloys that were calculated at 100 to 200 µΩ cm, one constant did as well as this method (22%), so a small difference from another such alloy may not be real."]}}, "density_of_states": {"method": "Our sums over the same levels, in r²SCAN without spin, by our plane-wave PAW DFT code, each broadened by exp(−x²/s²) with s = 0.15 eV, and counting both spins.", "known_error": "It wasn't checked against measurements. A measured Sommerfeld coefficient is larger than the bare one, by the electrons' coupling to vibrations and spins.", "at_the_fermi_level_per_ev_and_atom": 0.61}, "run_times": ["r²SCAN ground state and Kubo–Greenwood sums in our DFT code (100 atoms): 328 s on 16 vCPUs (AMD EPYC)."]}